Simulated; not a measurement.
{"formula": "ScWSi", "space_group": "Pnma", "property": "plasma frequency and Fermi velocity", "method": {"name": "r²SCAN", "program": "The DFT code and BoltzTraP2 26.3.1", "known_error": "In our tests on 28 metals, its plasma frequencies missed the measured ones by 13% in the median and were mostly too high, most of all in the magnets Fe and FeSn, at 1.7 and 2.6 times the measured."}, "notes": ["BoltzTraP2 interpolated the bands from 450 irreducible k-points. The sums over the Fermi surface are at 300 K, without spin–orbit coupling. The plasma frequency is Drude's, unscreened. All electrons are taken to have one mean free path λ, which isn't calculated. Correlations that make electrons heavier are left out."], "values": {"plasma_frequency_eV": 3.12, "rms_fermi_velocity_1e5_m_per_s": 3.92, "resistivity_times_mean_free_path_1e-16_ohm_m2": 20.5, "lowest_plasma_frequency_eV": 2.47, "highest_plasma_frequency_eV": 3.64, "resistivity_times_mean_free_path_along_best_axis_1e-16_ohm_m2": 14.1, "resistivity_times_mean_free_path_along_worst_axis_1e-16_ohm_m2": 34.8}, "structure": {"cell": {"a": 7.009, "b": 3.535, "c": 8.159}, "sites": [["Sc", "4c", 0.0418, 0.25, 0.1641], ["W", "4c", 0.1263, 0.25, 0.5567], ["Si", "4c", 0.2583, 0.25, 0.8586]], "relaxed_in": "r²SCAN", "starting_structure": "a calculated one from the Open Quantum Materials Database"}, "ground_state": {"method": "r²SCAN", "program": "dft", "energy_above_hull_meV_per_atom": 4, "magnetic_order": "none"}, "notes_on_the_results": {"notes": ["The plasma frequency is 3.64 eV along b, 3.15 along c and 2.47 along a, with a root mean square of 3.12. On their own k-mesh, these sums have 0.41 states per eV and atom at the Fermi level.", "The resistivity times λ is 14.1 × 10⁻¹⁶ Ω m² along b, 21.3 along c and 34.8 along a, with a harmonic mean of 20.5."]}, "run_times": {"this_property": ["r²SCAN single point with band energies, 5 runs (12 atoms, 216 k-points): from 9 s (bands at 75 k-points) to 18 s (bands at 320 k-points) on 16 vCPUs (AMD EPYC), summing to 68 s.", "BoltzTraP2, band interpolation and Boltzmann transport, 3 runs (12 atoms, 6 bands): from 3 s (75 irreducible k-points) to 3 s (450 irreducible k-points) on 4 vCPUs (Intel Xeon), summing to 9 s.", "Together these used 19 vCPU-minutes."]}}